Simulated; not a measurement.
{"formula": "Zn3Ga2Cr12Se24", "space_group": "I-4m2", "property": "magnetic ground state among collinear orders", "method": {"name": "r²SCAN", "program": "dft", "known_error": "On insulators without a U in our tests, it told rightly whether a magnet has a net moment or is an antiferromagnet in 124 of 135, missed measured ordered moments by 0.4 μB on average, and gave an order to 9 of 22 that really have none. Its competing phases and elements may have used any of our builds. Put on one zero, their energies agreed within 0.13 meV per atom in nine of ten, but about one magnetic run in fifty ended in another state."}, "notes": ["The moments are spins alone, and a site's is that within a sphere whose radius is about 0.4 of its atom's shortest bond.", "A label such as Cr1 counts that element's sites, in the structure's order."], "caution": "Some of these results are doubtful; see the notes after them.", "values": {"magnetic_order": "ferromagnetic", "kind_of_order_is_decided_in_this_method": true, "net_moment_μB_per_formula_unit": 36.0, "magnetisation_T": 0.48, "site_moments_μB": {"Cr1": 2.91, "Cr2": 2.9, "Cr3": 2.91, "Se1": -0.09, "Se2": -0.09, "Se3": -0.14, "Se4": -0.07, "Se5": -0.07, "Se6": -0.06}, "list_of_orders": [{"order": "parallel spins", "energy_meV_per_magnetic_atom": 0}, {"order": "spins opposed in none of the Cr1–Cr1 pairs at 3.53 Å, none of the Cr3–Cr3 pairs at 3.72 Å, none of the Cr2–Cr3 pairs at 3.77 Å and all of the Cr1–Cr1 pairs at 3.88 Å", "energy_meV_per_magnetic_atom": 1.8}, {"order": "spins opposed in none of the Cr1–Cr1 pairs at 3.53 Å, none of the Cr3–Cr3 pairs at 3.72 Å, half of the Cr2–Cr3 pairs at 3.77 Å and all of the Cr1–Cr1 pairs at 3.88 Å", "energy_meV_per_magnetic_atom": 3.7}, {"order": "spins opposed in all of the Cr1–Cr1 pairs at 3.53 Å, none of the Cr3–Cr3 pairs at 3.72 Å, none of the Cr2–Cr3 pairs at 3.77 Å and half of the Cr1–Cr1 pairs at 3.88 Å", "energy_meV_per_magnetic_atom": 21}]}, "structure": {"cell": {"a": 7.445, "c": 31.56}, "sites": [["Zn", "2a", 0, 0, 0], ["Zn", "4f", 0, 0.5, 0.0828], ["Ga", "4e", 0, 0, 0.331], ["Cr", "8i", 0.237, 0, 0.793], ["Cr", "8i", 0.2462, 0, 0.1266], ["Cr", "8i", 0.2497, 0, 0.4583], ["Se", "8i", 0.2311, 0, 0.5383], ["Se", "8i", 0.231, 0, 0.8724], ["Se", "8i", 0.2338, 0, 0.2053], ["Se", "8i", 0.2696, 0, 0.0452], ["Se", "8i", 0.2664, 0, 0.3771], ["Se", "8i", 0.2689, 0, 0.7117]], "relaxed_in": "r²SCAN", "starting_structure": "a calculated one from the Materials Project"}, "ground_state": {"method": "r²SCAN", "program": "dft", "energy_above_hull_meV_per_atom": 1}, "notes_on_the_results": {"notes": ["By their coarse meshes of k-points, the list's energies can be several meV off.", "This is the lowest state found from 68 collinear starts. The list's distances and energies, per Cr, are from rougher runs with fewer k-points, on the structure relaxed from parallel spins. With the two compared states relaxed and with the full k-points, the best other state of short period (spins opposed in none of the Cr1–Cr1 pairs at 3.53 Å, none of Cr3–Cr3 at 3.72 Å, all of Cr2–Cr3 at 3.77 Å and none of Cr1–Cr1 at 3.88 Å) lies 3.5 meV per Cr higher. An order that turns over less often, as with two layers up and two down, or unevenly, as with one spin in four, lies closer to parallel spins, at +1.8 meV per Cr with the full k-points, but isn't counted as the best other state. The list leaves out further states, from +4.0 up.", "Without a U, the gap in r²SCAN of a compound with moments on an open d shell can be several times too narrow."]}}